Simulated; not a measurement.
{"formula": "Ba2MgGe2O7", "space_group": "P-42_1m", "property": "infrared spectrum", "method": {"name": "r²SCAN, from the harmonic vibrations at Γ and the Born charges", "program": "dft", "known_error": "In our tests of r²SCAN on 200 measured infrared and Raman lines of 41 crystals, half of the frequencies were within 1.6% and nine in ten within 7%, soft ones worst, but no intensity was compared with a measurement."}, "notes": ["By symmetry, the optical modes are 10A1 + 7B1, seen in Raman spectra alone; 10B2 + 18E, seen in both Raman and infrared spectra; and 6A2, seen in neither.", "Only a few kinds of bond are examined in naming a mode's motion, so it may also stretch others.", "The lines are at their harmonic, transverse frequencies. Stability away from Γ wasn't calculated. Intensities are areas, averaged over directions and for a mole of the formula as it's written. A relative one has the largest as 100, and is null where symmetry forbids the line. Brackets give the direction of the field that is absorbed. Only the main shares of the kinetic energy are given.", "The remaining notes are on the crystal's structure and ground state.", "The gap in r²SCAN is typically 20 to 30% too narrow, by our tests."], "structure": {"cell": {"a": 8.388, "c": 5.562}, "sites": [["Ba", "4e", 0.1651, 0.6651, 0.4911], ["Mg", "2a", 0, 0, 0], ["Ge", "4e", 0.3589, 0.8589, 0.0421], ["O", "2c", 0, 0.5, 0.8394], ["O", "4e", 0.3612, 0.8612, 0.7315], ["O", "8f", 0.0792, 0.1829, 0.8142]], "relaxed_in": "r²SCAN", "starting_structure": "a calculated one from the Materials Project"}, "values": {"infrared_active_lines": 28, "strongest_line_cm-1": 314, "its_intensity_km_per_mol": 1332, "total_intensity_km_per_mol": 6172, "highest_polar_longitudinal_frequency_cm-1": 853, "lines": [{"frequency_cm-1": 58, "symmetry": "B1", "relative_intensity": null, "raman_active": true, "kinetic_energy": "Ba 96%"}, {"frequency_cm-1": 68, "symmetry": "E (⊥ c)", "relative_intensity": 0, "raman_active": true, "kinetic_energy": "Ba 66%, O 22%"}, {"frequency_cm-1": 87, "symmetry": "A2", "relative_intensity": null, "raman_active": false, "kinetic_energy": "Ba 88%"}, {"frequency_cm-1": 90, "symmetry": "A1", "relative_intensity": null, "raman_active": true, "kinetic_energy": "Ba 97%"}, {"frequency_cm-1": 96, "symmetry": "E (⊥ c)", "relative_intensity": 6, "raman_active": true, "kinetic_energy": "Ba 69%, Ge 18%"}, {"frequency_cm-1": 106, "symmetry": "A1", "relative_intensity": null, "raman_active": true, "kinetic_energy": "Ba 83%"}, {"frequency_cm-1": 108, "symmetry": "E (⊥ c)", "relative_intensity": 7, "raman_active": true, "kinetic_energy": "Ba 49%, O 28%, Ge 17%"}, {"frequency_cm-1": 121, "symmetry": "E (⊥ c)", "relative_intensity": 0, "raman_active": true, "kinetic_energy": "Ge 55%, Ba 22%, O 19%", "motion": "shifts Ge₂O₇ groups"}, {"frequency_cm-1": 127, "symmetry": "B1", "relative_intensity": null, "raman_active": true, "kinetic_energy": "O 56%, Ge 42%", "motion": "turns Ge₂O₇ groups"}, {"frequency_cm-1": 129, "symmetry": "A2", "relative_intensity": null, "raman_active": false, "kinetic_energy": "O 48%, Ge 42%", "motion": "turns Ge₂O₇ groups"}, {"frequency_cm-1": 136, "symmetry": "B2 (∥ c)", "relative_intensity": 9, "raman_active": true, "kinetic_energy": "Ba 78%"}, {"frequency_cm-1": 150, "symmetry": "A1", "relative_intensity": null, "raman_active": true, "kinetic_energy": "Ge 61%, O 35%", "motion": "shifts Ge₂O₇ groups"}, {"frequency_cm-1": 159, "symmetry": "E (⊥ c)", "relative_intensity": 4, "raman_active": true, "kinetic_energy": "Ba 41%, O 39%, Ge 19%"}, {"frequency_cm-1": 162, "symmetry": "B2 (∥ c)", "relative_intensity": 12, "raman_active": true, "kinetic_energy": "Ba 67%, O 20%"}, {"frequency_cm-1": 162, "symmetry": "E (⊥ c)", "relative_intensity": 4, "raman_active": true, "kinetic_energy": "O 68%, Ge 30%"}, {"frequency_cm-1": 179, "symmetry": "B1", "relative_intensity": null, "raman_active": true, "kinetic_energy": "Mg 51%, O 41%"}, {"frequency_cm-1": 203, "symmetry": "E (⊥ c)", "relative_intensity": 9, "raman_active": true, "kinetic_energy": "O 80%", "motion": "turns Ge₂O₇ groups"}, {"frequency_cm-1": 203, "symmetry": "A1", "relative_intensity": null, "raman_active": true, "kinetic_energy": "O 52%, Ge 33%", "motion": "bends Ge₂O₇ groups"}, {"frequency_cm-1": 213, "symmetry": "A2", "relative_intensity": null, "raman_active": false, "kinetic_energy": "O 99%", "motion": "bends Ge₂O₇ groups"}, {"frequency_cm-1": 220, "symmetry": "B2 (∥ c)", "relative_intensity": 0, "raman_active": true, "kinetic_energy": "O 47%, Ge 27%, Mg 24%", "motion": "bends Ge₂O₇ groups"}, {"frequency_cm-1": 230, "symmetry": "B2 (∥ c)", "relative_intensity": 0, "raman_active": true, "kinetic_energy": "Ge 50%, O 27%, Mg 21%", "motion": "bends Ge₂O₇ groups"}, {"frequency_cm-1": 241, "symmetry": "B1", "relative_intensity": null, "raman_active": true, "kinetic_energy": "O 95%", "motion": "bends Ge₂O₇ groups"}, {"frequency_cm-1": 246, "symmetry": "A1", "relative_intensity": null, "raman_active": true, "kinetic_energy": "O 98%", "motion": "bends Ge₂O₇ groups"}, {"frequency_cm-1": 253, "symmetry": "E (⊥ c)", "relative_intensity": 0, "raman_active": true, "kinetic_energy": "O 85%", "motion": "bends Ge₂O₇ groups"}, {"frequency_cm-1": 289, "symmetry": "E (⊥ c)", "relative_intensity": 18, "raman_active": true, "kinetic_energy": "O 62%, Mg 30%", "motion": "bends Ge₂O₇ groups"}, {"frequency_cm-1": 291, "symmetry": "B2 (∥ c)", "relative_intensity": 0, "raman_active": true, "kinetic_energy": "O 82%", "motion": "bends Ge₂O₇ groups"}, {"frequency_cm-1": 295, "symmetry": "A2", "relative_intensity": null, "raman_active": false, "kinetic_energy": "O 61%, Ge 38%", "motion": "bends Ge₂O₇ groups"}, {"frequency_cm-1": 311, "symmetry": "B1", "relative_intensity": null, "raman_active": true, "kinetic_energy": "O 71%, Ge 28%", "motion": "bends Ge₂O₇ groups"}, {"frequency_cm-1": 314, "symmetry": "E (⊥ c)", "relative_intensity": 100, "raman_active": true, "kinetic_energy": "O 79%, Ge 17%", "motion": "bends Ge₂O₇ groups"}, {"frequency_cm-1": 340, "symmetry": "E (⊥ c)", "relative_intensity": 3, "raman_active": true, "kinetic_energy": "O 53%, Mg 41%", "motion": "bends Ge₂O₇ groups"}, {"frequency_cm-1": 361, "symmetry": "A1", "relative_intensity": null, "raman_active": true, "kinetic_energy": "O 65%, Ge 34%", "motion": "bends Ge₂O₇ groups"}, {"frequency_cm-1": 408, "symmetry": "E (⊥ c)", "relative_intensity": 2, "raman_active": true, "kinetic_energy": "O 92%", "motion": "bends Ge₂O₇ groups"}, {"frequency_cm-1": 417, "symmetry": "B2 (∥ c)", "relative_intensity": 0, "raman_active": true, "kinetic_energy": "O 88%", "motion": "bends Ge₂O₇ groups"}, {"frequency_cm-1": 418, "symmetry": "A2", "relative_intensity": null, "raman_active": false, "kinetic_energy": "O 99%", "motion": "bends Ge₂O₇ groups"}, {"frequency_cm-1": 436, "symmetry": "A1", "relative_intensity": null, "raman_active": true, "kinetic_energy": "O 83%, Ge 17%"}, {"frequency_cm-1": 457, "symmetry": "B1", "relative_intensity": null, "raman_active": true, "kinetic_energy": "O 52%, Mg 46%", "motion": "stretches Mg–O"}, {"frequency_cm-1": 476, "symmetry": "E (⊥ c)", "relative_intensity": 11, "raman_active": true, "kinetic_energy": "Mg 49%, O 41%", "motion": "stretches Mg–O"}, {"frequency_cm-1": 477, "symmetry": "B2 (∥ c)", "relative_intensity": 0, "raman_active": true, "kinetic_energy": "O 66%, Ge 30%", "motion": "stretches Ge–O symmetrically"}, {"frequency_cm-1": 495, "symmetry": "A1", "relative_intensity": null, "raman_active": true, "kinetic_energy": "O 79%, Ge 21%"}, {"frequency_cm-1": 502, "symmetry": "E (⊥ c)", "relative_intensity": 3, "raman_active": true, "kinetic_energy": "O 54%, Mg 36%", "motion": "stretches Mg–O"}, {"frequency_cm-1": 502, "symmetry": "B2 (∥ c)", "relative_intensity": 57, "raman_active": true, "kinetic_energy": "O 64%, Mg 24%", "motion": "bends Ge₂O₇ groups"}, {"frequency_cm-1": 708, "symmetry": "E (⊥ c)", "relative_intensity": 63, "raman_active": true, "kinetic_energy": "O 91%", "motion": "stretches Ge–O"}, {"frequency_cm-1": 718, "symmetry": "E (⊥ c)", "relative_intensity": 64, "raman_active": true, "kinetic_energy": "O 82%, Ge 17%", "motion": "stretches Ge–O antisymmetrically"}, {"frequency_cm-1": 724, "symmetry": "B1", "relative_intensity": null, "raman_active": true, "kinetic_energy": "O 84%, Ge 16%", "motion": "stretches Ge–O antisymmetrically"}, {"frequency_cm-1": 756, "symmetry": "E (⊥ c)", "relative_intensity": 3, "raman_active": true, "kinetic_energy": "O 81%, Ge 19%", "motion": "stretches Ge–O antisymmetrically"}, {"frequency_cm-1": 759, "symmetry": "B2 (∥ c)", "relative_intensity": 70, "raman_active": true, "kinetic_energy": "O 82%, Ge 17%", "motion": "stretches Ge–O"}, {"frequency_cm-1": 765, "symmetry": "A1", "relative_intensity": null, "raman_active": true, "kinetic_energy": "O 93%", "motion": "stretches Ge–O"}, {"frequency_cm-1": 770, "symmetry": "B2 (∥ c)", "relative_intensity": 3, "raman_active": true, "kinetic_energy": "O 92%", "motion": "stretches Ge–O"}, {"frequency_cm-1": 774, "symmetry": "A1", "relative_intensity": null, "raman_active": true, "kinetic_energy": "O 85%, Ge 15%", "motion": "stretches Ge–O antisymmetrically"}, {"frequency_cm-1": 774, "symmetry": "A2", "relative_intensity": null, "raman_active": false, "kinetic_energy": "O 83%, Ge 17%", "motion": "stretches Ge–O antisymmetrically"}, {"frequency_cm-1": 845, "symmetry": "E (⊥ c)", "relative_intensity": 11, "raman_active": true, "kinetic_energy": "O 95%", "motion": "stretches Ge–O antisymmetrically"}]}, "ground_state": {"method": "r²SCAN", "program": "dft", "energy_above_hull_meV_per_atom": 0, "magnetic_order": "none"}, "notes_on_the_results": {"notes": ["The Born charges, as means over directions and each element's atoms, are 2.62 for Ba, 1.97 for Mg, 2.95 for Ge and −1.87 for O. A line's dipole needn't follow from the mean Born charges, since their principal values run from 1.45 to 2.23 for Mg and from −2.98 to −1.36 for O."]}, "run_times": {"this_property": ["r²SCAN DFPT Γ-point phonons, permittivity and Born charges with their ground state (24 atoms, 24 k-points, further k-points of its own for the field's response): 76 s on 16 vCPUs (AMD EPYC)."]}}